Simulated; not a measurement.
{"formula": "Ni3IrZn4", "space_group": "Pmmm", "property": "orbital make-up of the electronic states", "method": {"name": "r²SCAN, with Löwdin's projections of the states", "program": "our DFT code", "known_error": "In our tests on 61 crystals, our DFT code and VASP agreed within 0.05 eV on a centre and 1 point on a share nine times in ten, but another choice of orbitals often changes a share by 10 to 60% of itself, and typically moves a centre by 0.1 eV, or by 0.3 for an early metal's d and 0.7 for a metal's p."}, "notes": ["Our DFT code projects the states on free atoms' orbitals, made orthogonal by Löwdin's method, and our own script averages over energy, so counts and shares are approximate.", "A shell's centre is the mean energy of the middle 80% of its filled states, over all its element's atoms, and its marks are the means around their 10% and 90% points. Its count includes its share of the bonds, so a formally empty shell has one too.", "In our tests against measurement (in arXiv:1505.05245 and arXiv:2007.11150), r²SCAN put the d states of Zn and Cd 1.6 to 3.2 eV too high.", "Energies are from the Fermi level, and states are counted down to −12 eV, or −17 for Zn 3d. A shell may have gaps between its marks, so its centre is a mean and needn't be a level. Weight in a distant band can pull a mark far out, and the centre too.", "Densities of states are of both spins, and are converged to about 5%, except beside narrow peaks and in dips. Those at the Fermi level are averaged over about 0.1 eV, so beside a steep edge they take in its tail.", "The rest of the states lies in shells that aren't named, such as most elements' outer s, or in no orbital, as between the atoms. Most metals' empty p shells aren't projected on, so their neighbours' counts and shares take in part of that weight.", "These states are calculated without spin–orbit coupling, which would split Ir 5d."], "structure": {"cell": {"a": 3.036, "b": 4.012, "c": 7.973}, "sites": [["Ni", "1a", 0, 0, 0], ["Ni", "2r", 0, 0.5, 0.2441], ["Ir", "1c", 0, 0, 0.5], ["Zn", "1f", 0.5, 0.5, 0], ["Zn", "1h", 0.5, 0.5, 0.5], ["Zn", "2s", 0.5, 0, 0.2401]], "relaxed_in": "r²SCAN", "starting_structure": "a calculated one from the Alexandria database"}, "values": {"filled_shells": {"Ni 3d": {"electrons_per_atom": 9.1, "centre_eV": -1.66, "lower_mark_eV": -3.3, "upper_mark_eV": -0.8}, "Ir 5d": {"electrons_per_atom": 8.5, "centre_eV": -2.76, "lower_mark_eV": -6.1, "upper_mark_eV": -0.8}, "Zn 3d": {"electrons_per_atom": 10.0, "centre_eV": -7.3, "lower_mark_eV": -7.8, "upper_mark_eV": -6.5}}, "states_at_the_fermi_level_per_eV_per_atom": 0.27, "mean_states_per_eV_per_atom_in_ranges_from_the_fermi_level": {"−1.5 to 0 eV": 1.38, "−0.3 to 0 eV": 0.34, "0 to 0.3 eV": 0.24, "0 to 1.5 eV": 0.34}, "shares_at_the_fermi_level_percent": {"Ni 3d": 48, "Ir 5d": 13, "Zn 3d": 2, "the rest": 37}, "states_at_the_fermi_level_per_eV_per_atom_of_its_element": {"Ni 3d": 0.35, "Ir 5d": 0.28, "Zn 3d": 0.012}}, "ground_state": {"method": "r²SCAN", "program": "our DFT code", "energy_above_hull_meV_per_atom": 4, "magnetic_order": "none"}, "notes_on_the_results": {"notes": ["Within 1.5 eV of the Fermi level the density of states, per eV and atom and averaged over about 0.1 eV, is highest (2.95) at −1.10 eV. It stays above half of that from −1.88 to −0.78 eV, which reaches beyond those 1.5 eV. Within 1.5 eV of the Fermi level it is lowest (0.24) at +0.20 eV."]}, "run_times": {"this_property": ["Our DFT code, r²SCAN single point with density of states (8 atoms, 540 k-points, 3,168-point k-mesh for the density of states): 25 s on 16 vCPUs (AMD EPYC)."]}}